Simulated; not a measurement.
{"formula": "K2PaPo3", "space_group": "C2/m", "property": "altermagnetism and spin splitting", "method": {"name": "r²SCAN+rVV10", "program": "dft", "known_error": "Its classing of a given order agreed with a second analysis for all 137 antiferromagnets in our tests, so it is as sure as the calculated order and structure."}, "notes": ["The values leave out spin–orbit coupling.", "The remaining notes are on the crystal's structure and ground state.", "Nearly all the compounds of Po from which the hull is built are copies of like elements' compounds, so a missing competing phase is likelier than usual.", "Few compounds of Pa have been made, so a missing competing phase is likelier than usual.", "A partly filled 5f shell has several states in r²SCAN, and a calculation can end in one that is up to 0.1 eV per atom above the lowest, with another gap and another ranking of the magnetic orders.", "The moments on protactinium are the spins alone, without the orbital moment, which opposes the spin and is usually as large or larger. The real moments on protactinium, and their order, may be quite different, or they may vanish.", "With moments on an open 5f shell, the gap in r²SCAN+rVV10 was typically one to two thirds of HSE06's in our tests, both without spin–orbit coupling, which may narrow them.", "With spin–orbit coupling a gap in r²SCAN+rVV10 is usually too narrow, so it needn't be nearer the real one than the gap without.", "r²SCAN+rVV10 can choose the wrong magnetic order, or give one to a crystal that really has none."], "structure": {"cell": {"a": 8.247, "b": 14.282, "c": 8.652, "beta": 108.62}, "sites": [["K", "2a", 0, 0, 0], ["K", "2d", 0, 0.5, 0.5], ["K", "4g", 0, 0.3452, 0], ["Pa", "4h", 0, 0.1683, 0.5], ["Po", "4i", 0.2107, 0, 0.7161], ["Po", "8j", 0.2435, 0.1815, 0.2783]], "relaxed_in": "r²SCAN+rVV10", "starting_structure": "a guess, made by putting other elements into another crystal's structure, with its cell estimated from like compounds, by learned potentials and a fit to DFT's volumes"}, "values": {"is_altermagnet": false, "largest_spin_moment_within_a_sphere_μB": 1.12}, "ground_state": {"method": "r²SCAN+rVV10", "program": "dft", "energy_above_hull_meV_per_atom": 0, "magnetic_order": "antiferromagnetic"}, "notes_on_the_results": {"notes": ["In the calculated order, spins are opposed in all of the Pa–Pa pairs at 4.74 Å and in all at 4.81 Å. The real crystal's pattern can be another.", "It isn't an altermagnet, since an inversion takes one spin's atoms to the other's, which makes the two spins' bands the same at every k-point. None of the orders that were searched is one."]}}